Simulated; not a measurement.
{"formula": "Fe3Ni3B2", "space_group": "P2_1", "property": "Bader charges", "method": {"name": "r²SCAN, with Bader's analysis of the density", "program": "our DFT code", "known_error": "In our tests on over 100 crystals, our DFT code's and VASP's mean charges of an element differed by 0.01 e in the median, and by about 0.3 e at most, in perchlorates, where our DFT code's match a calculation with all the electrons."}, "notes": ["Sites are numbered by element in the order of the structure's list, and are given only where an element's atoms differ by 0.05 e or more.", "A Bader charge is not an oxidation state: in a salt it's usually smaller, and in an alloy it also counts how the atoms share the space.", "Our own script averages the atoms' charges, and gives any maximum of the density on a bond between two like atoms of a non-metal or metalloid to those atoms.", "Electrons between the atoms, as in an electride, count as an atom's unless the density has a maximum there.", "The remaining notes are on the crystal's structure and ground state.", "r²SCAN puts the magnetic metals Cr, Fe and Co too low in energy beside many of their compounds, so one that has been made can seem unstable, most of all where that element is among its competing phases.", "r²SCAN can give a metal moments that are too large, or that the real one lacks, and can choose the wrong order."], "structure": {"cell": {"a": 4.454, "b": 5.247, "c": 6.586, "beta": 89.71}, "sites": [["Fe", "2a", 0.0979, 0.0015, 0.1897], ["Fe", "2a", 0.0991, 0, 0.812], ["Fe", "2a", 0.4003, 0.3575, 0.306], ["Ni", "2a", 0.1195, 0.7043, 0.4973], ["Ni", "2a", 0.3836, 0.654, 0.003], ["Ni", "2a", 0.4053, 0.3643, 0.6832], ["B", "2a", 0.205, 0.3059, 0.9946], ["B", "2a", 0.2995, 0.0582, 0.506]], "relaxed_in": "r²SCAN", "starting_structure": "a calculated one from the Materials Project"}, "values": {"mean_charges_e": {"Fe": 0.43, "Ni": -0.05, "B": -0.56}, "charges_of_unlike_sites_e": {"Fe1": 0.48, "Fe2": 0.39, "Fe3": 0.43, "B1": -0.61, "B2": -0.52}, "mean_basin_volumes_Å3": {"Fe": 9.9, "Ni": 10.6, "B": 7.8}}, "ground_state": {"method": "r²SCAN", "program": "our DFT code", "energy_above_hull_meV_per_atom": 66, "magnetic_order": "ferromagnetic"}, "run_times": {"this_property": ["Our DFT code, r²SCAN single point with Bader charges (16 atoms, 560 k-points, spin-polarised): 2.9 min on 16 vCPUs (AMD EPYC)."]}}